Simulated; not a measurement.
{"formula": "MnNi6Rh2", "space_group": "C2/m", "property": "electric field gradients and quadrupole couplings", "method": {"name": "r²SCAN", "program": "our DFT code", "known_error": "In our tests on 74 crystals, none a known magnet or with a U, 83 quadrupole couplings lay typically 10% from the measured ones, but small ones can be far off, and in four salts with nearly degenerate d orbitals Fe's Mössbauer splittings were mostly 1.6 to 3 times too large."}, "notes": ["The gradients are for atoms at rest. Vzz is the tensor's principal value of largest size. A coupling is the size of eQVzz/h, for the isotope's tabulated quadrupole moment Q (Stone, IAEA, INDC(NDS)-0833, 2021). A site's number counts its element's sites in the structure's order.", "The gradients are those of the magnetic state, whose order, uneven filling of the orbitals or slight distortion can give a site a gradient or an asymmetry that the structure's symmetry forbids. Where it makes a site's atoms differ, the largest is given. An NQR line leaves out the hyperfine field of that order, which would split it.", "The remaining notes are on the crystal's structure and ground state.", "r²SCAN can give a metal moments that are too large, or that the real one lacks, and can choose the wrong order."], "caution": "Some of these results are doubtful; see the notes after them.", "values": {"sites": {"Mn": {"Vzz_1e21_V_per_m2": 1.19, "asymmetry": 0.64, "Vzz_axis": "along a", "isotope": "55Mn", "quadrupole_coupling_size_MHz": 9.46, "highest_NQR_line_MHz": 2.65}, "Ni1": {"Vzz_1e21_V_per_m2": -1.28, "asymmetry": 0.25, "isotope": "61Ni", "quadrupole_coupling_size_MHz": 5.02, "highest_NQR_line_MHz": 2.54}, "Ni2": {"Vzz_1e21_V_per_m2": -1.44, "asymmetry": 0.36, "isotope": "61Ni", "quadrupole_coupling_size_MHz": 5.65, "highest_NQR_line_MHz": 2.89}, "Ni3": {"Vzz_1e21_V_per_m2": 1.76, "asymmetry": 0.09, "isotope": "61Ni", "quadrupole_coupling_size_MHz": 6.89, "highest_NQR_line_MHz": 3.45}, "Rh": {"Vzz_1e21_V_per_m2": -2.24, "asymmetry": 0.34}}}, "structure": {"cell": {"a": 10.888, "b": 3.563, "c": 5.729, "beta": 108.51}, "sites": [["Mn", "2a", 0, 0, 0], ["Ni", "4i", 0.1162, 0, 0.6728], ["Ni", "4i", 0.2244, 0, 0.3308], ["Ni", "4i", 0.3285, 0, 0.0022], ["Rh", "4i", 0.4403, 0, 0.6629]], "relaxed_in": "r²SCAN", "starting_structure": "a calculated one from the Alexandria database"}, "ground_state": {"method": "r²SCAN", "program": "our DFT code", "energy_above_hull_meV_per_atom": 40, "magnetic_order": "ferromagnetic"}, "notes_on_the_results": {"notes": ["By Löwdin's projections, Mn's d orbitals hold 5.64 electrons, and dxy + dx²−y² − (dxz + dyz)/2 − dz² is −0.02, with z along the axis of Vzz. These counts move charge from anions to cations, so they compare only between sites with like neighbours, and to about 0.03 electron. A positive imbalance makes Vzz more positive, but uneven p orbitals, which aren't counted, often outweigh it.", "The gradient at Ni1, Ni2 and Ni3 is less sure than the known error says. In our repeats of gradients over 0.3 × 10²¹ V/m² that passed our other checks, our DFT code's and VASP's sizes differed by over a quarter at 17 of 48 sites of Ni and 12 of 44 of Ir, against 4% of all others.", "At Ni1, Ni2, Ni3 and Rh, a coarser mesh of k-points may change the gradient by up to a quarter, or by 0.04 × 10²¹ V/m² where it is small."]}, "run_times": {"this_property": ["Our DFT code, r²SCAN single point with electric field gradients, 2 runs (9 atoms, spin-polarised): 2.6 min (1,760 k-points) and 4.7 min (4,200 k-points) on 16 vCPUs (AMD EPYC).", "Our DFT code, r²SCAN single point (9 atoms, 972 k-points, spin-polarised): 74 s on 16 vCPUs (AMD EPYC).", "Together these used 2.3 vCPU-hours."]}}